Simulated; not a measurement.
{"formula": "KMnAs", "space_group": "P4/nmm", "property": "lattice thermal conductivity", "of": {"temperature_K": 300}, "method": {"name": "the phonons' Boltzmann equation with three-phonon, four-phonon and isotope scattering but none by spins, and wave-like tunnelling between branches, on forces from r²SCAN+rVV10", "program": "The DFT code, phono3py 4.13 and FourPhonon 1.3, with our own scripts for the force constants", "known_error": "In our test of r²SCAN near 300 K on 44 crystals that are bonded in three dimensions, it lay typically 13% above single crystals' measured values and 50% above polycrystals', and one in ten was off by a factor of 2. None of those was a metal or a magnet, or held hydrogen."}, "notes": ["The crystal is taken as perfectly ordered, and any mixing of its elements on one kind of site, as in a solid solution, would usually lower the conductivity, and greatly if their masses differ widely.", "The conductivity is a mean over directions, for the perfect lattice as it is at 0 K, whether or not that survives to this temperature.", "The force constants were fitted to the forces in 54 randomly displaced supercells, with Born charges found by perturbation theory with PBEsol+U, on the crystal as relaxed in that, with a U of 3.9 eV on Mn.", "The forces are those of the antiferromagnetic state that was calculated, at 0 K. Heat that the spins carry is left out, and so is their scattering of phonons. That scattering would lower the lattice's part, above all where the spins are disordered. In our test at 300 K, MnF₂, MnO and MnTe, and NiO and Fe₂O₃ with a U, came out at 0.7 to 1.4 times their measured conductivities, but Cr₂O₃ at 3.4 times.", "The strongest bonds set the cubic forces' share, which says little of a loosely held atom.", "The carriers' medians are weighted by the heat that each mode carries, and that of the free path needn't be the product of the other two. These medians follow whichever modes still carry the heat, so more scattering can raise them.", "The carriers' speed along a direction is only its part that way, and the figures that name no direction are of the mean.", "Branches are counted from the lowest at each wavevector.", "The phonons' mesh has 2,025 wavevectors, and a listed mode's share of the heat is that of all its equivalent wavevectors together. The modes nearest Γ also stand for the longer waves that the mesh misses, so their shares, and those of the lowest frequencies, depend on the mesh.", "Tunnelling between branches is in the conductivity, and is left out of the shares of the heat and of the medians.", "The grains' walls are taken to scatter every phonon. The values by axis within one grain include tunnelling.", "The heat capacity and the diffusivity too are the vibrations' alone.", "Wavevectors q are in the reciprocal axes of the conventional cell.", "The remaining notes are on the crystal's structure and ground state.", "Without a U, the gap in r²SCAN+rVV10 of a compound with moments on an open d shell can be several times too narrow.", "r²SCAN+rVV10 can choose the wrong magnetic order, or give one to a crystal that really has none."], "caution": "Some of these results are doubtful; see the notes after them.", "values": {"conductivity_W_per_m_K": 5.6, "conductivity_by_axis_W_per_m_K": {"a": 7.3, "b": 7.3, "c": 2.2}, "isotopically_pure_conductivity_W_per_m_K": 5.6, "conductivity_in_100_nm_grains_W_per_m_K": 4.0, "conductivity_by_axis_within_one_100_nm_grain_W_per_m_K": {"a": 5.3, "b": 5.3, "c": 1.5}, "frequency_below_which_heat_is_carried_in_100_nm_grains_cm-1": {"50%": 74, "90%": 143}, "percent_of_heat_by_the_lowest_three_branches_in_100_nm_grains": 69, "lattice_thermal_diffusivity_mm2_per_s": 3.4, "isochoric_heat_capacity_MJ_per_m3_K": 1.64, "heat_carriers": {"median_free_path_nm": 23, "median_speed_km_per_s": 2.2, "median_lifetime_ps": 10, "percent_of_heat_capacity_that_carries_half_the_heat": 3.4}, "heat_carriers_along_the_best_direction": {"median_speed_km_per_s": 1.7, "median_lifetime_ps": 9.9, "percent_of_heat_capacity_that_carries_half_the_heat": 2.2}, "heat_carriers_along_the_worst_direction": {"median_speed_km_per_s": 0.99, "median_lifetime_ps": 13, "percent_of_heat_capacity_that_carries_half_the_heat": 0.83}, "frequency_below_which_heat_is_carried_cm-1": {"50%": 62, "90%": 139}, "percent_of_heat_by_frequency_cm-1": {"0 to 20": 8, "20 to 40": 20, "40 to 60": 19, "60 to 80": 18, "80 to 100": 11, "100 to 120": 7, "120 to 140": 7, "140 to 160": 5, "over 160": 4}, "percent_of_heat_by_branch": {"1": 26, "2": 25, "3": 26, "4": 2, "5": 2, "6": 2, "7 to 18": 17}, "modes_that_carry_the_most_heat": [{"branch": 3, "at": "q = (1/15, 0, 0)", "equivalent_wavevectors": 4, "frequency_cm-1": 23, "speed_km_per_s": 4.5, "lifetime_ps": 68, "percent_of_heat": 2.7}, {"branch": 3, "at": "q = (1/15, 0, 1/9)", "equivalent_wavevectors": 8, "frequency_cm-1": 27, "speed_km_per_s": 4.0, "lifetime_ps": 48, "percent_of_heat": 2.5}, {"branch": 1, "at": "q = (1/15, 0, 0)", "equivalent_wavevectors": 4, "frequency_cm-1": 10, "speed_km_per_s": 2.0, "lifetime_ps": 200, "percent_of_heat": 1.6}, {"branch": 2, "at": "q = (1/15, 1/15, 1/9)", "equivalent_wavevectors": 8, "frequency_cm-1": 24, "speed_km_per_s": 2.9, "lifetime_ps": 55, "percent_of_heat": 1.3}, {"branch": 3, "at": "q = (2/15, 1/15, 1/9)", "equivalent_wavevectors": 16, "frequency_cm-1": 51, "speed_km_per_s": 3.9, "lifetime_ps": 19, "percent_of_heat": 1.3}, {"branch": 1, "at": "q = (1/15, 0, 1/9)", "equivalent_wavevectors": 8, "frequency_cm-1": 16, "speed_km_per_s": 2.3, "lifetime_ps": 68, "percent_of_heat": 1.1}, {"branch": 3, "at": "q = (2/15, 0, 1/9)", "equivalent_wavevectors": 8, "frequency_cm-1": 47, "speed_km_per_s": 4.0, "lifetime_ps": 27, "percent_of_heat": 1.1}, {"branch": 2, "at": "q = (1/15, 0, 1/9)", "equivalent_wavevectors": 8, "frequency_cm-1": 17, "speed_km_per_s": 2.6, "lifetime_ps": 49, "percent_of_heat": 1.1}], "heat_capacity_weighted_anharmonic_linewidth_percent_of_frequency": 0.84, "cubic_forces_at_classical_thermal_displacements_percent_of_harmonic": 22, "four_phonon_percent_of_heat_carrying_phonons_scattering": 9, "tunnelling_percent_of_conductivity": 1}, "structure": {"origin_choice": 2, "cell": {"a": 4.328, "c": 7.751}, "sites": [["K", "2c", 0.25, 0.25, 0.3547], ["Mn", "2a", 0.75, 0.25, 0], ["As", "2c", 0.25, 0.25, 0.8152]], "relaxed_in": "r²SCAN+rVV10", "starting_structure": "a calculated one from the Materials Project"}, "ground_state": {"method": "r²SCAN+rVV10", "program": "dft", "energy_above_hull_meV_per_atom": 0, "magnetic_order": "antiferromagnetic"}, "notes_on_the_results": {"notes": ["The conductivity would be 13% higher without four-phonon scattering, and 3% lower in the relaxation-time approximation.", "Our own correction for the longest sound waves, which phono3py's mesh samples poorly, gives 7% of the conductivity.", "By the fitted force constants, the lowest optical mode at Γ is 102 cm⁻¹, moving the atoms mostly perpendicular to c, with 47% of its kinetic energy on As, 41% on K and 12% on Mn; and the lowest mode of the waves that double the cell, at Z, is 28 cm⁻¹, moving the atoms mostly perpendicular to c, with 48% of its kinetic energy on As, 36% on Mn and 16% on K. Under 40 cm⁻¹ the fit can be off by tens of cm⁻¹, and can hide a weak instability. A mode can be low because its atoms are heavy, so these shares needn't show which atom is held most loosely.", "A separate calculation of its harmonic spectrum, by frozen waves, found no imaginary mode at its own wavevectors."]}, "run_times": {"this_property": ["Drawing of randomly displaced supercells: 2 s on 4 vCPUs (AMD EPYC).", "r²SCAN+rVV10 single point, 58 runs (spin-polarised): from 13 s (48 atoms, 4 k-points) to 96 s (60 atoms, 18 k-points) on 16 vCPUs, summing to 27 min.", "PBEsol+U single point, 2 runs (12 atoms, spin-polarised): 8 s (32 k-points) and 19 s (144 k-points) on 4 vCPUs (AMD EPYC).", "PBEsol+U relaxation (12 atoms, 32 k-points, spin-polarised, 5 steps): 15 s on 4 vCPUs (AMD EPYC).", "PBEsol+U single point with band energies (12 atoms, 144 k-points, bands at 42 k-points, spin-polarised): 11 s on 16 vCPUs (AMD EPYC).", "PBEsol+U single point with band energies (12 atoms, 144 k-points, bands at 3 k-points, spin-polarised): 18 s on 4 vCPUs (AMD EPYC).", "PBEsol+U DFPT permittivity and Born charges with their ground state (12 atoms, 72 k-points, 1,536-point k-mesh for the field's response in a reduced basis, spin-polarised): 4.9 min on 16 vCPUs (AMD EPYC).", "phono3py and FourPhonon, phonon Boltzmann transport with three-phonon scattering and randomly sampled four-phonon processes, after a fit of force constants to given forces (6 atoms, 2,025 three-phonon q-points): 3.2 min on 16 vCPUs (AMD EPYC).", "Together these used 9.6 vCPU-hours."]}}